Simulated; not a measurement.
{"formula": "Ba5(BO3)3F", "space_group": "Pnma", "property": "lattice thermal conductivity", "of": {"temperature_K": 300}, "method": {"name": "the phonons' Boltzmann equation with three-phonon, four-phonon and isotope scattering, and wave-like tunnelling between branches, on forces from r²SCAN", "program": "The DFT code, phono3py 4.13 and FourPhonon 1.3, with our own scripts for the force constants", "known_error": "In our test of r²SCAN near 300 K on 7 crystals with such strongly damped phonons, it was typically a factor of 1.4 from the measured value, and mostly too low."}, "notes": ["The conductivity is a mean over directions, for the perfect lattice as it is at 0 K, whether or not that survives to this temperature.", "The force constants were fitted to the forces in 36 randomly displaced supercells, with Born charges found by perturbation theory with r²SCAN.", "The strongest bonds set the cubic forces' share, which says little of a loosely held atom.", "The carriers' medians are weighted by the heat that each mode carries, and that of the free path needn't be the product of the other two. These medians follow whichever modes still carry the heat, so more scattering can raise them.", "Branches are counted from the lowest at each wavevector.", "The phonons' mesh has 45 wavevectors, and a listed mode's share of the heat is that of all its equivalent wavevectors together. The modes nearest Γ also stand for the longer waves that the mesh misses, so their shares, and those of the lowest frequencies, depend on the mesh.", "Tunnelling between branches is in the conductivity, and is left out of the shares of the heat and of the medians.", "An element's sites are numbered in the order in which the structure lists them.", "Wavevectors q are in the reciprocal axes of the conventional cell.", "The remaining notes are on the crystal's structure and ground state.", "The gap in r²SCAN is typically 20 to 30% too narrow, by our tests."], "caution": "Some of these results are doubtful; see the notes after them.", "values": {"conductivity_W_per_m_K": 0.9, "conductivity_by_axis_W_per_m_K": {"a": 0.96, "b": 0.85, "c": 0.9}, "isotopically_pure_conductivity_W_per_m_K": 0.93, "conductivity_in_100_nm_grains_W_per_m_K": 0.81, "conductivity_by_axis_within_one_100_nm_grain_W_per_m_K": {"a": 0.85, "b": 0.76, "c": 0.82}, "frequency_below_which_heat_is_carried_in_100_nm_grains_cm-1": {"50%": 39, "90%": 127}, "percent_of_heat_by_the_lowest_three_branches_in_100_nm_grains": 47, "lattice_thermal_diffusivity_mm2_per_s": 0.48, "isochoric_heat_capacity_MJ_per_m3_K": 1.88, "heat_carriers": {"median_free_path_nm": 11, "median_speed_km_per_s": 1.9, "median_lifetime_ps": 6.4, "percent_of_heat_capacity_that_carries_half_the_heat": 0.56}, "frequency_below_which_heat_is_carried_cm-1": {"50%": 35, "90%": 119}, "percent_of_heat_by_frequency_cm-1": {"0 to 20": 19, "20 to 40": 40, "40 to 60": 19, "60 to 80": 5, "80 to 100": 3, "100 to 120": 4, "120 to 140": 4, "140 to 160": 1, "160 to 180": 0, "180 to 200": 1, "over 200": 5}, "percent_of_heat_by_branch": {"1": 19, "2": 30, "3": 3, "4": 6, "5": 2, "6": 2, "7 to 216": 37}, "modes_that_carry_the_most_heat": [{"branch": 2, "at": "q = (0, 1/3, 0)", "equivalent_wavevectors": 2, "frequency_cm-1": 16, "speed_km_per_s": 2.1, "lifetime_ps": 29, "percent_of_heat": 5.7}, {"branch": 9, "at": "q = (0, 0, 1/3)", "equivalent_wavevectors": 2, "frequency_cm-1": 55, "speed_km_per_s": 3.4, "lifetime_ps": 6.6, "percent_of_heat": 5.4}, {"branch": 2, "at": "q = (1/5, 0, 0)", "equivalent_wavevectors": 2, "frequency_cm-1": 18, "speed_km_per_s": 2.2, "lifetime_ps": 22, "percent_of_heat": 5.3}, {"branch": 2, "at": "q = (0, 0, 1/3)", "equivalent_wavevectors": 2, "frequency_cm-1": 23, "speed_km_per_s": 2.0, "lifetime_ps": 16, "percent_of_heat": 4.3}, {"branch": 4, "at": "q = (1/5, 0, 0)", "equivalent_wavevectors": 2, "frequency_cm-1": 32, "speed_km_per_s": 3.0, "lifetime_ps": 8.6, "percent_of_heat": 4.0}, {"branch": 2, "at": "q = (1/5, 0, 1/3)", "equivalent_wavevectors": 4, "frequency_cm-1": 31, "speed_km_per_s": 1.9, "lifetime_ps": 11, "percent_of_heat": 3.9}, {"branch": 2, "at": "q = (1/5, 1/3, 0)", "equivalent_wavevectors": 4, "frequency_cm-1": 27, "speed_km_per_s": 2.1, "lifetime_ps": 9.6, "percent_of_heat": 3.7}, {"branch": 1, "at": "q = (1/5, 0, 0)", "equivalent_wavevectors": 2, "frequency_cm-1": 18, "speed_km_per_s": 1.9, "lifetime_ps": 19, "percent_of_heat": 3.7}], "heat_capacity_weighted_anharmonic_linewidth_percent_of_frequency": 4.6, "cubic_forces_at_classical_thermal_displacements_percent_of_harmonic": 15, "four_phonon_percent_of_heat_carrying_phonons_scattering": 13, "tunnelling_percent_of_conductivity": 40}, "structure": {"cell": {"a": 7.634, "b": 14.835, "c": 10.304}, "sites": [["Ba", "4c", 0.2125, 0.25, 0.021], ["Ba", "8d", 0.0258, 0.6103, 0.2525], ["Ba", "8d", 0.2463, 0.1194, 0.3739], ["B", "4c", 0.2212, 0.25, 0.6145], ["B", "8d", 0.1986, 0.0403, 0.0602], ["O", "4c", 0.067, 0.25, 0.5452], ["O", "4c", 0.2194, 0.25, 0.7493], ["O", "4c", 0.3801, 0.25, 0.5507], ["O", "8d", 0.0919, 0.0892, 0.1429], ["O", "8d", 0.2211, 0.0374, 0.6048], ["O", "8d", 0.2252, 0.0681, 0.9332], ["F", "4c", 0.3958, 0.25, 0.2356]], "relaxed_in": "r²SCAN", "starting_structure": "a measured one from the Crystallography Open Database"}, "ground_state": {"method": "r²SCAN", "program": "dft", "energy_above_hull_meV_per_atom": 0, "magnetic_order": "none"}, "notes_on_the_results": {"notes": ["The conductivity would be 10% higher without four-phonon scattering, and unchanged in the relaxation-time approximation.", "Our own correction for the longest sound waves, which phono3py's mesh samples poorly, gives 14% of the conductivity.", "The grains' walls are taken to scatter every phonon. The conductivity in grains includes 0.36 W/(m K) of tunnelling, which was calculated again with the walls' scattering added to the modes' widths. The values by axis within one grain include tunnelling.", "Tunnelling isn't calculated again for the mean values without four-phonon scattering and with one isotope of each element, but is held at 0.36 W/(m K).", "By the fitted force constants, the lowest optical mode at Γ is 23 cm⁻¹, with 71% of its kinetic energy on Ba (61% on Ba3) and 19% on O; and the lowest mode of the waves that double the cell, at q = (0, 1/2, 0), is 19 cm⁻¹, moving the atoms mostly along c, with 77% of its kinetic energy on Ba (37% on Ba3 and 26% on Ba2) and 17% on O. Under 40 cm⁻¹ the fit can be off by tens of cm⁻¹, and can hide a weak instability. A mode can be low because its atoms are heavy, so these shares needn't show which atom is held most loosely.", "At 300 K its phonons are strongly damped. Heat then also shifts their frequencies, which is left out, and can change the value by a third or more.", "A separate calculation of its harmonic spectrum, by frozen waves, found no imaginary mode at its own wavevectors."]}, "run_times": {"this_property": ["Drawing of randomly displaced supercells: 7 s on 4 vCPUs (AMD EPYC).", "r²SCAN single point, 40 runs: from 12 s (216 atoms, 1 k-point) to 2.3 min (360 atoms, 1 k-point) on 16 vCPUs, summing to 43 min.", "r²SCAN DFPT permittivity and Born charges with their ground state (72 atoms, 12 k-points, further k-points of its own for the field's response): 64 s on 16 vCPUs (AMD EPYC).", "phono3py and FourPhonon, phonon Boltzmann transport with three-phonon scattering and randomly sampled four-phonon processes, after a fit of force constants to given forces (72 atoms, 45 three-phonon q-points): 17 min on 16 vCPUs (AMD EPYC).", "Together these used 16 vCPU-hours."]}}